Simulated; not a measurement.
{"formula": "AgTi2S4", "space_group": "Fd-3m", "property": "relaxed structure and formation energy", "method": {"name": "r²SCAN", "program": "dft", "known_error": "On compounds other than oxides and halides in our tests, it missed measured formation enthalpies by 0.06 eV per atom and volumes by 1.6% on average. Its competing phases and elements may have used any of our builds. Put on one zero, their energies agreed within 0.13 meV per atom in nine of ten, but about one magnetic run in fifty ended in another state."}, "notes": ["A learned potential took the relaxation's first steps, and DFT finished it. No distortion of lower symmetry was looked for, except any that an order of spins or orbitals brings, so the crystal may be unstable against one.", "The hull is built from a list of measured and predicted phases of these elements, in the same method. Most of those were relaxed by a learned potential and then loosely by DFT, which in a few left the potential's cell as it was.", "In our tests the cohesive energies of 22 transition metals missed by 0.4 eV per atom on average, and a compound carries its elements' errors in proportion.", "The states at the Fermi level are averaged over about 0.1 eV.", "The formation energy is relative to fcc Ag, ω-Ti (lower in r²SCAN than its usual form) and orthorhombic S₈.", "Without a U, r²SCAN can turn an insulating sulfide or selenide with moments into a metal, as r²SCAN did GaV₄S₈ in our tests, though most such metals had no gap in HSE06 either."], "caution": "Some of these results are doubtful; see the notes after them.", "values": {"formation_energy_eV_per_atom": -1.265, "energy_above_hull_meV_per_atom": 23, "cohesive_energy_eV_per_atom": 4.7, "band_gap_eV": 0.0, "states_at_fermi_level_per_eV_per_atom": 0.38, "unenhanced_sommerfeld_coefficient_mJ_per_K2_per_mol_of_atoms": 0.9, "density_g_per_cm3": 4.02, "volume_Å3_per_atom": 19.56, "magnetic_order": "ferromagnetic", "kind_of_order_is_decided_in_this_method": true, "net_moment_μB_per_formula_unit": 0.92, "dimensions_of_bonding": 3, "is_polar": false, "nearest_neighbours_Å": {"Ag–S": 2.44, "Ti–S": 2.46}, "neighbours": {"Ag": "4 S at 2.44 Å [AgS₄ tetrahedron]", "Ti": "6 S at 2.46 Å [TiS₆ octahedron, angles 84 to 96°]", "S": "1 Ag at 2.44 Å and 3 Ti at 2.46 Å"}, "shortest_distances_of_other_pairs_Å": {"Ti–Ti": 3.64}, "lowest_mixture_of_other_formulas": [{"formula": "AgTi4S8", "space_group": "C2/m", "share_of_atoms": 0.929, "formation_energy_eV_per_atom": -1.387, "structure_is_by_analogy": true}, {"formula": "Ag", "share_of_atoms": 0.071}], "energy_above_that_mixture_meV_per_atom": 23}, "structure": {"origin_choice": 2, "cell": {"a": 10.309}, "sites": [["Ag", "8a", 0.125, 0.125, 0.125], ["Ti", "16d", 0.5, 0.5, 0.5], ["S", "32e", 0.2615, 0.2615, 0.2615]], "relaxed_in": "r²SCAN", "before_relaxation": {"source": "a calculated one, made by putting other elements into a structure from the Materials Project or the Crystallography Open Database and relaxing it with the learned potential PET-OMat", "space_group": "Fd-3m", "origin_choice": 2, "cell": {"a": 10.347}, "sites": [["Ag", "8a", 0.125, 0.125, 0.125], ["Ti", "16d", 0.5, 0.5, 0.5], ["S", "32e", 0.2615, 0.2615, 0.2615]]}}, "notes_on_the_results": {"notes": ["Through its 4 S, Ag shares corners with 12 Ti. Through its 6 S, Ti shares edges with 6 Ti, and corners with 6 Ag.", "Another structure of this formula, one from Alexandria in space group C2/m, lies 3 meV per atom below the crystal, which counts as a tie, and its volume is about 2% smaller.", "The relaxed crystal is itself among the listed phases, one built by analogy with a form of CuTi₂S₄.", "DFT often gives a metal weak moments that the real one lacks, so this one's may not be real."]}, "run_times": {"relaxation_and_ground_state": ["The learned potential PET-MAD, first guess at the structure, which DFT may not use (14 atoms): 11 s on 4 vCPUs (Intel Xeon).", "r²SCAN single point, 4 runs (14 atoms): from 9 s (6×6×6 k-mesh, light settings) to 19 s (7×7×7 k-mesh, spin-polarised) on 4 vCPUs (AMD EPYC), summing to 52 s.", "r²SCAN single point, 2 runs (spin-polarised): 9 s (14 atoms, 8×8×8 k-mesh) and 25 s (28 atoms, 108 k-points, light settings) on 16 vCPUs (AMD EPYC).", "r²SCAN relaxation (14 atoms, 5×5×5 k-mesh, spin-polarised, 5 steps): 11 s on 16 vCPUs (AMD EPYC).", "r²SCAN single point, 4 runs (spin-polarised): from 37 s (14 atoms, 6×6×6 k-mesh, light settings) to 69 s (28 atoms, 108 k-points, light settings) on 16 vCPUs (AMD EPYC), summing to 3.4 min.", "r²SCAN single point with band energies, 2 runs (14 atoms, 8×8×8 k-mesh, spin-polarised): 10 s (bands at 2 k-points) and 12 s (bands at 47 k-points) on 16 vCPUs (AMD EPYC).", "Together these used 76 vCPU-minutes."]}}